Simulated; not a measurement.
{"formula": "PtSnSe", "space_group": "Pca2_1", "property": "point defect", "of": {"defect": "interstitial H"}, "method": {"name": "HSE06 supercell at one k-point, with the atoms held where r²SCAN left them after a search in PBEsol, and corrected for its size", "program": "VASP 6.6.1, with our DFT code for the band gap and the permittivities, and pydefect 0.10.1 for the correction", "known_error": "Hydrogen's levels were 0.09 eV from measured ones on average in eight semiconductors."}, "notes": ["Charges from +1 to −1 were calculated, in a supercell of 48 atoms whose images lie 10.9 Å apart. There, at one mean-value k-point, away from Γ, VASP relaxed twelve defect structures with PBEsol, and then, with r²SCAN, the best at each charge that the defect held. A relaxation stops, often at its first step in the second functional, once it is predicted to gain under 4 meV more in the first or 8 meV in the second, and that gain is counted. One that runs out of steps may have up to 50 meV left. The size correction (after Kumagai and Oba) uses a static permittivity of 25 to 29 by axis.", "This method can miss carriers that trap themselves on low-spin Co in its oxides, so it may miss one on Pt here, and a shallow level may in truth be deep.", "Only its likeliest places were calculated, so a lower one may have been missed. Only the nearest neighbours are listed, so longer bonds may be left out.", "A shallow level's depth isn't the hybrid's own, since the model takes its mass and permittivity from the study in r²SCAN."], "caution": "Some of these results are doubtful; see the notes after them.", "structure": {"cell": {"a": 6.319, "b": 6.335, "c": 6.297}, "sites": [["Pt", "4a", 0.0009, 0.2457, 0], ["Sn", "4a", 0.1207, 0.6276, 0.1201], ["Se", "4a", 0.1223, 0.1286, 0.3783]], "relaxed_in": "r²SCAN", "starting_structure": "a calculated one from the Materials Cloud three-dimensional crystals database, as copied in the data set Massive Atomic Diversity"}, "values": {"host_band_gap_eV": 0.64, "stable_charges": [1, 0], "transition_levels": [{"charges": "+1/0", "above_valence_band_eV": 0.64, "below_conduction_band_eV": 0.0, "kind": "shallow donor"}]}, "ground_state": {"method": "r²SCAN", "program": "our DFT code", "energy_above_hull_meV_per_atom": 0, "magnetic_order": "none"}, "notes_on_the_results": {"notes": ["VASP then ran HSE06 on two of the defect's structures and on the perfect cell, with the atoms held. Those are the states that were stable in r²SCAN or might become so, and the hybrid hasn't tested any other charge. The valence-band top is the perfect cell's highest level, moved by r²SCAN's step from its k-point to the true top, and the gap of 0.6 eV is HSE06's by our DFT code. These values leave out spin–orbit coupling, which hardly changes the ground state's gap.", "As the Fermi level rises through the gap, the defect's charge goes from +1 to 0. (+1/0) is shallow: no deeper state of its electron was found, and a hydrogen-like model with a calculated band mass of 0.18 free-electron masses binds it by under 0.01 eV. No negative state was found to be stable in the gap.", "Counting from the valence-band top, the study from r²SCAN's energies, in the same gap, has (+1/0) shallow, under 0.01 eV from the conduction-band bottom by a hydrogen-like model.", "At a charge of +1, it has 1 Pt at 1.56 Å.", "In HSE06 some of the charge is in a band at a charge of 0, so that state is left out.", "These further numbers aren't settled. A state at a charge of 0 isn't counted, since some of the charge is in a band. If it is counted, then by HSE06's own states, at +1 and 0, (+1/0) lies 0.26 eV inside the conduction band. The energy of so spread an electron depends on the cell. At its one k-point, the perfect crystal's lowest empty level lies 0.52 eV above the conduction-band bottom, and the electron gains up to 0.13 eV by exchange with itself.", "The remaining notes are on the crystal's structure and ground state.", "In r²SCAN, a gap as narrow as this crystal's is often half the real one, or less."]}, "run_times": {"this_property": ["Our DFT code, r²SCAN single point (12 atoms, 36 k-points): 12 s on 4 vCPUs (AMD EPYC).", "Our DFT code, HSE06 single point with band energies, 2 runs (12 atoms, 54 k-points): 1.8 min (bands at 1 k-point) and 2.9 min (bands at 6 k-points) on 16 vCPUs (AMD EPYC).", "Our DFT code, HSE06 single point (12 atoms, 54 k-points): 75 s on 16 vCPUs (AMD EPYC).", "Our DFT code, r²SCAN single point with band energies (12 atoms, 5×5×5 k-mesh, bands at 4 k-points): 19 s on 4 vCPUs (AMD EPYC).", "Our DFT code, r²SCAN DFPT Γ-point phonons, permittivity and Born charges with their ground state (12 atoms, 150 k-points, 576-point k-mesh for the density and further k-points of its own for the field's response): 5.6 min on 16 vCPUs (AMD EPYC).", "pydefect, finite-size charge corrections, 13 runs: 2 to 3 s each on 4 vCPUs, summing to 30 s.", "Its runs, timed or not, include those on the perfect crystal, and the semilocal search for the defect's structures."]}}